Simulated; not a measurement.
{"film": "amorphous In–Zn oxide (In:Zn = 2:1)", "defect": "an oxygen vacancy", "method": "Plane-wave PAW DFT in VASP 6.6.1, with the potentials In_d, Ga_d_GW, Zn, O and H, at 450 eV, in a periodic amorphous cell of about 72 metal atoms, made self-consistent at the one k-point (¼, ¼, ¼). Each run begins with a rough one in PBEsol, which in a charged cell gives a BRMIX warning, as it starts from neutral atoms. Every run is a single point at a structure that r²SCAN relaxed in our DFT code, in a cell that a learned potential had quenched. A defect's structure is a minimum from a search about one site. It needn't be the lowest there, nor its charge the stable one. The cell has one defect for about 100 O, and a uniform background cancels any charge. Its O are matched to the perfect film's by the least movement, which also names any vacant site, and a distance from the defect is from the nearest of that site and its H. r²SCAN and LAK are meta-GGAs, and HSE06 is a screened hybrid. A shift is a core electron's binding energy, as XPS sees it, less its element's mean in the perfect cell. An initial-state shift has no hole, and is that of the depth of r²SCAN's 1s level, for the metals too. A shift with the hole comes from the cost in total energy of taking an electron from one atom's O 1s, In 3d, Ga 2p or Zn 2p shell and out of the cell, while the valence electrons relax, without spin, and the atoms and the other core electrons are held. That cost less the 1s level's depth is set against its mean over eight O, or two atoms of that metal, drawn at random from the perfect cell, and the difference is added to the initial-state shift. A defect's cell is aligned with the perfect one on the levels of the half of the atoms that lie furthest from the defect. The atoms described are any hydroxyl's O, the nearest metal to any H on metal and, where electrons are trapped, the nearby metal or pair of metals whose spheres gain most s electrons in r²SCAN. Beside an H, those must also match the metals that hold the electrons in our DFT code. If that leaves no O or no metal, the most changed one is added, which is that within 4 Å whose 1s level the defect moves most, up or down. In, Ga and Zn count as bonded to O within 2.65, 2.35 and 2.5 Å, and to H within 2.45, 2.2 and 2.25, and H to O within 1.3.", "film's_making": "The film is modelled by 8 cubic, periodic and stoichiometric cells of 168 atoms, with no surface and no hydrogen of their own. A learned potential cooled each from a melt, at 30 K/ps from 1,900 to 700 K, at no pressure. Most compositions were cooled more slowly, but those like this one then tend to crystallise. r²SCAN relaxed the cells to zero pressure, though a cube keeps a shear stress of about 1 GPa, and aged them: it put a vacancy (neutral, and +2) or a proton at each O, or a hydride beside each metal atom, relaxed, undid that and relaxed again, and kept any form that was over 0.04 eV lower with no O–O or metal–metal bond. A wider search can still find lower ones. A sputtered or ALD film isn't made so, and its structure may differ.", "known_errors": "An initial-state shift can have the wrong sign beside a defect: in our first 450 or so defects, r²SCAN's hole added 0.4 to 1.0 eV at a hydroxyl, and took 0.3 to 1.0 eV from a metal with trapped electrons, 0.2 ± 0.1 from a hydride's metal and 0.1 ± 0.2 from an O beside a vacancy. Beside a charged defect that was alone, with no free carriers, the shifts would be roughly 0.2 eV higher for each positive charge and lower for each negative one, which can be 100% of them, and that isn't added. The few drawn atoms leave the zero of the shifts with a hole unsure by about 0.04 eV, or 8% of a shift of 0.5 eV. In five defects' cells, a cutoff of 600 eV or four k-points moved r²SCAN's shifts by at most 0.01 eV, or 2% of their mean size. Between gases, such shifts were within about 5% of those of PySCF with all electrons, though each metal had only two or three gases. No larger cell was tried, and no second code has repeated a film.", "lab_check": "Against hydroxyls' measured O 1s shifts in eight crystalline hydroxides and oxyhydroxides, r²SCAN's were 14% (0.16 eV) off on average, mostly too small, which passes our bar of 25%. LAK's and HSE06's were 12% off. In amorphous InGaZnO₄, ZnGa₂O₄ and ZnAl₂O₄, seven separations of O 1s from a metal's line, less the same in that metal's own oxide, were 92% (0.23 eV) off in r²SCAN, which misses that bar, though the sources themselves scatter by 0.1 to 0.3 eV. The shifts of metal–metal bonds in GaSe and InSe had the right sign and were 33% too small, but are too few for a test. No shift at a vacancy or a hydride was checked.", "series": "XPS shifts: oxygen vacancies in amorphous In–Zn oxide (In:Zn = 2:1)", "cell": {"name": "cell 6, site 112", "atoms_with_no_defect": "In48 Zn24 O96", "side_Å": 13.01, "film's_density_g/cm³": 6.48}, "charge": "0", "metals_about_the_vacant_site_in_the_perfect_film": "In3", "atoms_within_4_Å_of_the_defect_or_described_below,_by_their_numbers_in_this_cell,_xyz_in_Å": "the vacant site: 0.00 0.00 0.00; In 5: -1.20 -1.03 -0.43; In 26: 1.22 -0.67 1.43; In 31: 0.43 1.88 -0.75; O 144: 1.86 1.25 0.76; O 104: -1.55 2.32 0.01; O 86: -0.16 -2.06 -1.96; O 154: -2.61 0.02 -1.64; O 72: 0.94 -2.84 0.99; O 109: -1.90 -2.23 1.23; O 165: 0.19 -0.58 3.27; O 134: -0.71 2.35 -2.52; Zn 50: 0.94 -3.32 -0.88; Zn 62: -3.30 1.38 -0.40; O 83: 2.39 2.07 -1.83; O 123: 3.59 -0.63 -0.57; In 44: -1.63 0.66 -3.37; Zn 56: -1.28 3.22 1.63; O 156: 0.21 2.74 2.85", "about_this_form": ["In r²SCAN this form's highest filled level lies 0.3 to 0.7 eV under the conduction edge. "], "atoms": [{"line": "O 1s of atom 144", "is": "the most changed O within 4 Å", "neighbours_(and_how_many_O_each_metal_has)": "In at 2.13 Å (6 O), In at 2.13 Å (4 O), In at 2.17 Å (5 O), In at 2.39 Å (6 O)", "from_the_defect_Å": 2.36, "in_the_perfect_film": "In at 2.07 Å (6 O), In at 2.14 Å (5 O), In at 2.23 Å (6 O), In at 2.33 Å (6 O)", "moved_from_there_Å": 0.28, "initial-state_shift_in_r²SCAN_eV": 0.35, "of_which_the_change_from_the_perfect_film_eV": 0.55, "shift_with_the_hole_eV": {"r²SCAN": 0.05, "LAK": 0.01, "HSE06": 0.05}}, {"line": "In 3d of atom 5", "is": "a metal with a share of the trapped electrons", "neighbours": "O at 2.12, 2.13, 2.16 and 2.47 Å; nearest metal In at 3.07 Å", "from_the_defect_Å": 1.64, "in_the_perfect_film": "O at 2.02, 2.09, 2.09, 2.10 and 2.21 Å; nearest metal Zn at 3.15 Å", "moved_from_there_Å": 0.39, "s_electrons_gained_in_r²SCAN": 0.1, "initial-state_shift_in_r²SCAN_eV": 0.49, "of_which_the_change_from_the_perfect_film_eV": 0.65, "shift_with_the_hole_eV": {"r²SCAN": -0.21, "LAK": -0.23, "HSE06": -0.25}}, {"line": "In 3d of atom 26", "is": "a metal with a share of the trapped electrons", "neighbours": "O at 2.11, 2.13, 2.13 and 2.23 Å; nearest metal In at 3.07 Å", "from_the_defect_Å": 2.0, "in_the_perfect_film": "O at 2.07, 2.12, 2.12, 2.14 and 2.28 Å; nearest metal Zn at 3.20 Å", "moved_from_there_Å": 0.16, "s_electrons_gained_in_r²SCAN": 0.05, "initial-state_shift_in_r²SCAN_eV": 0.51, "of_which_the_change_from_the_perfect_film_eV": 0.54, "shift_with_the_hole_eV": {"r²SCAN": -0.03, "LAK": -0.07, "HSE06": -0.05}}], "other_atoms_within_4_Å": {"columns": "the atom (and its neighbours), its distance from the defect in Å, its initial-state shift in r²SCAN, and the change in that from the perfect film, in eV", "rows": ["In 31 (5 O, was 6 O) 2.06 0.57 0.47", "O 104 (In2Zn2) 2.79 0.12 0.27", "O 86 (In3Zn) 2.85 0.01 0.05", "O 154 (In2Zn2) 3.08 0.37 -0.02", "O 72 (In3Zn) 3.15 0.27 0.18", "O 109 (In4) 3.17 0.14 -0.11", "O 165 (In4) 3.32 0.04 0.05", "O 134 (In3Zn) 3.52 0.46 0.16", "Zn 50 (4 O) 3.57 -0.05 0.00", "Zn 62 (4 O) 3.60 0.12 0.07", "O 83 (In3Zn) 3.66 0.34 0.08", "O 123 (In2Zn) 3.69 -0.38 0.06", "In 44 (4 O) 3.80 0.21 0.04", "Zn 56 (3 O) 3.83 0.66 0.04", "O 156 (In3Zn) 3.95 0.63 0.03"]}, "initial-state_shifts_in_r²SCAN_of_the_cell's_95_O": {"mean_change_from_the_perfect_film_of_the_11_within_4_Å_eV": 0.12, "greatest_eV": {"here": 0.69, "at_the_same_sites_in_the_perfect_film": 0.66}, "number_over_+0.8_eV": {"here": 0, "at_the_same_sites_in_the_perfect_film": 0}}, "mean_seconds_for_one_hole_on_16_vCPUs,_with_the_last_two_starting_from_r²SCAN's_orbitals": {"the start in PBEsol": 231, "r²SCAN": 457, "LAK": 656, "HSE06": 2607}, "run_times": ["r²SCAN ground state, with core levels and field gradients, in VASP, 2 runs (167 to 168 atoms): 589 to 608 s each on 16 vCPUs (Intel Xeon).", "single points with a core hole in r²SCAN, then LAK, then HSE06, in VASP, 3 runs (167 atoms): 3,296 to 4,882 s each on 16 vCPUs (AMD EPYC, Intel Xeon).", "LAK ground state, with core levels and field gradients, in VASP (167 atoms): 734 s on 16 vCPUs (AMD EPYC).", "HSE06 ground state, with core levels and field gradients, in VASP (167 atoms): 2,501 s on 16 vCPUs (AMD EPYC)."]}